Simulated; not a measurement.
{"formula": "BiNbO4", "space_group": "Cmc2_1", "property": "infrared spectrum", "method": {"name": "r²SCAN, from the harmonic vibrations at Γ and the Born charges", "program": "dft", "known_error": "In our tests of r²SCAN on 200 measured infrared and Raman lines of 41 crystals, half of the frequencies were within 1.6% and nine in ten within 7%, soft ones worst, but no intensity was compared with a measurement."}, "notes": ["By symmetry, the optical modes are 6A2, seen in Raman spectra alone; and 11A1 + 5B1 + 11B2, seen in both Raman and infrared spectra.", "The lines are at their harmonic, transverse frequencies, and a negative one is imaginary. Stability away from Γ wasn't calculated. Only some are described one by one, mostly the strongest. Intensities are areas, averaged over directions and for a mole of the formula as it's written. A relative one has the largest as 100, and is null where symmetry forbids the line. Brackets give the direction of the field that is absorbed. Only the main shares of the kinetic energy are given. A line with no motion named may still stretch bonds.", "r²SCAN can greatly overstate the polar distortion of a salt of Pb or Bi, and the frequencies and the static permittivity may then be well off.", "The values leave out spin–orbit coupling.", "The remaining notes are on the crystal's structure and ground state.", "With spin–orbit coupling a gap in r²SCAN is usually too narrow, so it needn't be nearer the real one than the gap without."], "caution": "Some of these results are doubtful; see the notes after them.", "structure": {"cell": {"a": 3.915, "b": 15.106, "c": 5.645}, "sites": [["Bi", "4a", 0, 0.1923, 0], ["Nb", "4a", 0, 0.4177, 0.0444], ["O", "4a", 0, 0.0933, 0.582], ["O", "4a", 0, 0.3009, 0.276], ["O", "4a", 0, 0.3241, 0.806], ["O", "4a", 0, 0.4805, 0.3622]], "relaxed_in": "r²SCAN", "starting_structure": "a calculated one from the Open Quantum Materials Database"}, "values": {"infrared_active_lines": 27, "strongest_line_cm-1": null, "as_calculated_for_the_unstable_structure": {"strongest_line_cm-1": null, "its_intensity_km_per_mol": null, "total_intensity_km_per_mol": 11998, "highest_polar_longitudinal_frequency_cm-1": 939, "lines": [{"frequency_cm-1": -119, "symmetry": "B1 (∥ a)", "relative_intensity": 100, "raman_active": true, "kinetic_energy": "O 50%, Nb 49%", "motion": "stretches Nb–O"}, {"frequency_cm-1": -87, "symmetry": "A2", "relative_intensity": null, "raman_active": true, "kinetic_energy": "Nb 93%"}, {"frequency_cm-1": 78, "symmetry": "B1 (∥ a)", "relative_intensity": 15, "raman_active": true, "kinetic_energy": "Bi 41%, O 33%, Nb 26%"}, {"frequency_cm-1": 133, "symmetry": "B2 (∥ b)", "relative_intensity": 17, "raman_active": true, "kinetic_energy": "O 58%, Nb 30%"}, {"frequency_cm-1": 258, "symmetry": "A1 (∥ c)", "relative_intensity": 18, "raman_active": true, "kinetic_energy": "O 70%, Nb 28%"}, {"frequency_cm-1": 293, "symmetry": "A1 (∥ c)", "relative_intensity": 34, "raman_active": true, "kinetic_energy": "O 84%, Nb 15%"}, {"frequency_cm-1": 439, "symmetry": "B2 (∥ b)", "relative_intensity": 18, "raman_active": true, "kinetic_energy": "O 93%"}, {"frequency_cm-1": 502, "symmetry": "B1 (∥ a)", "relative_intensity": 29, "raman_active": true, "kinetic_energy": "O 100%", "motion": "stretches Nb–O"}, {"frequency_cm-1": 684, "symmetry": "A1 (∥ c)", "relative_intensity": 15, "raman_active": true, "kinetic_energy": "O 85%", "motion": "stretches Nb–O"}, {"frequency_cm-1": 877, "symmetry": "B2 (∥ b)", "relative_intensity": 18, "raman_active": true, "kinetic_energy": "O 97%", "motion": "stretches Nb–O"}], "all_absorbing_lines_cm-1": [-119, 66, 78, 103, 112, 128, 133, 148, 231, 244, 258, 283, 289, 293, 330, 348, 387, 397, 430, 439, 444, 480, 502, 575, 643, 684, 877], "their_relative_intensities": [100, 11, 15, 1, 0, 1, 17, 0, 0, 14, 18, 5, 0, 34, 14, 3, 15, 0, 9, 18, 6, 6, 29, 6, 15, 15, 18]}}, "ground_state": {"method": "r²SCAN", "program": "dft", "energy_above_hull_meV_per_atom": 25, "magnetic_order": "none"}, "notes_on_the_results": {"notes": ["The mode at 119i cm⁻¹ would give the strongest line if its frequency were real. No line or strength counts as a value, since the structure is unstable.", "The Born charges, as means over directions and each element's atoms, are 4.65 for Bi, 7.91 for Nb and −3.14 for O.", "An imaginary frequency means that in r²SCAN the crystal would distort along that vibration. Moving the atoms along the vibration at 119i cm⁻¹ would lower the space group to Cc.", "The remaining notes are on the crystal's structure and ground state.", "The crystal lies 25 meV per atom above another structure of this formula, a measured one (COD 1532718) in space group Pnna.", "Without spin–orbit coupling, a wide gap in r²SCAN of an oxide of Bi is typically within about 10% of the measured edge of absorption."]}, "run_times": {"this_property": ["r²SCAN DFPT Γ-point phonons, permittivity and Born charges with their ground state (12 atoms, 48 k-points, 48-point k-mesh for the field's response in a reduced basis): 2.5 min on 16 vCPUs (AMD EPYC)."]}}